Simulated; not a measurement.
{"formula": "Hf2ZrNi4Bi2Sb2", "space_group": "I-42m", "property": "effective masses", "method": {"name": "r²SCAN without spin–orbit coupling or phonons, as the bare bands' conductivity masses, averaged over each edge's carriers at 300 K", "program": "The DFT code and BoltzTraP2 26.3.1", "known_error": "We have no test on the edges of a gap that may lie between d levels, whose masses depend strongly on the functional."}, "notes": ["A carrier's mass is the harmonic mean over directions.", "The distance to the next band is the least at one k-point, among the states within 0.1 eV of the edge.", "Values are capped at 50 mₑ. A heavier mass is only rough, and the interpolation's noise can make it far too light.", "Coordinates of k are in the reciprocal axes of the conventional cell.", "The remaining notes are on the crystal's structure and ground state.", "Without spin–orbit coupling, the gap in r²SCAN of a compound of Pb, Bi or Po can be far wider than the real one, as it is in PbTe and Bi₂Te₃."], "values": {"electron_mass_mₑ": 0.84, "electron_masses_by_direction_mₑ": {"in the ab plane": 0.92, "along c": 0.73}, "electron_density_of_states_mass_mₑ": 0.94, "effective_density_of_conduction_states_at_300_K_per_cm3": 2.3e+19, "conduction_bottom_at": "zone-boundary point k = (0, 0, 1)", "distance_to_the_next_conduction_band_eV": 0.04, "hole_mass_mₑ": 0.56, "hole_masses_by_direction_mₑ": {"in the ab plane": 0.37, "along c": "over 50"}, "hole_density_of_states_mass_mₑ": 1.7, "effective_density_of_valence_states_at_300_K_per_cm3": 5.4e+19, "valence_top_at": "zone-boundary point k = (0.5, 0.5, 0)", "distance_to_the_next_valence_band_eV": 0.33}, "structure": {"cell": {"a": 6.101, "c": 12.155}, "sites": [["Hf", "4d", 0, 0.5, 0.25], ["Zr", "2a", 0, 0, 0], ["Ni", "8i", 0.2383, 0.2383, 0.1342], ["Bi", "4c", 0, 0.5, 0], ["Sb", "4e", 0, 0, 0.2621]], "relaxed_in": "r²SCAN", "starting_structure": "a calculated one from the Open Quantum Materials Database"}, "ground_state": {"method": "r²SCAN", "program": "dft", "energy_above_hull_meV_per_atom": 0, "magnetic_order": "none"}, "notes_on_the_results": {"notes": ["Holes, whose edge lies at the zone-boundary point k = (0.5, 0.5, 0): 0.37 mₑ in the ab plane and 110 along c, with a harmonic mean of 0.56. Their density-of-states mass, with all bands and valleys, is 1.66 mₑ. At the edge's own wavevector, the next band lies 0.42 eV lower. Among the states within 0.1 eV of the edge, that vertical distance falls to about 0.33 eV."]}, "run_times": {"this_property": ["r²SCAN single point with band energies (11 atoms, 5×5×5 k-mesh, bands at 30 k-points): 36 s on 4 vCPUs (AMD EPYC).", "r²SCAN single point with band energies, 5 runs (11 atoms, 5×5×5 k-mesh): from 22 s (bands at 190 k-points) to 37 s (bands at 320 k-points) on 16 vCPUs (AMD EPYC), summing to 2.6 min.", "BoltzTraP2, band interpolation and Boltzmann transport (11 atoms, 7 bands, 609 irreducible k-points): 15 s on 4 vCPUs (Intel Xeon).", "Together these used 45 vCPU-minutes."]}}